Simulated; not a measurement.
{"formula": "CuSnOS", "space_group": "P4/nmm", "property": "electric field gradients and quadrupole couplings", "method": {"name": "r²SCAN+rVV10", "program": "dft", "known_error": "In our tests on 74 crystals, 83 quadrupole couplings of various elements lay typically 10% from the measured ones, and within 25% four times in five, though small ones can be far off."}, "notes": ["The gradients are for atoms at rest. Vzz is the tensor's principal value of largest size. A coupling is the size of eQVzz/h, for the isotope's tabulated quadrupole moment Q (Stone, IAEA, INDC(NDS)-0833, 2021).", "Spin–orbit coupling is left out, which can move the gradients at and beside Sn. In our tests it moved some heavy elements' by next to nothing, and Bi's in Bi₂Se₃ by over half."], "caution": "Some of these results are doubtful; see the notes after them.", "values": {"sites": {"Cu": {"Vzz_1e21_V_per_m2": -0.32, "asymmetry": 0.0, "Vzz_axis": "along c (towards a neighbouring S)", "isotope": "63Cu", "quadrupole_coupling_size_MHz": 1.71, "highest_NQR_line_MHz": 0.857}, "Sn": {"Vzz_1e21_V_per_m2": -25.7, "asymmetry": 0.0}, "O": {"Vzz_1e21_V_per_m2": 5.24, "asymmetry": 0.0, "isotope": "17O", "quadrupole_coupling_size_MHz": 3.25, "highest_NQR_line_MHz": 0.974}, "S": {"Vzz_1e21_V_per_m2": -1.35, "asymmetry": 0.0, "isotope": "33S", "quadrupole_coupling_size_MHz": 2.27, "highest_NQR_line_MHz": 1.14}}}, "structure": {"origin_choice": 2, "cell": {"a": 3.526, "c": 12.693}, "sites": [["Cu", "2c", 0.25, 0.25, 0.4201], ["Sn", "2c", 0.25, 0.25, 0.902], ["O", "2a", 0.75, 0.25, 0], ["S", "2c", 0.25, 0.25, 0.6015]], "relaxed_in": "r²SCAN+rVV10", "starting_structure": "a calculated one from the Open Quantum Materials Database"}, "ground_state": {"method": "r²SCAN+rVV10", "program": "dft", "energy_above_hull_meV_per_atom": 359, "magnetic_order": "none"}, "notes_on_the_results": {"notes": ["At Cu, a coarser mesh of k-points changes the gradient by 6%.", "By Löwdin's projections, Cu's d orbitals hold 9.61 electrons, and dxy + dx²−y² − (dxz + dyz)/2 − dz² is −0.01, with z along the axis of Vzz. These counts move charge from anions to cations, so they compare only between sites with like neighbours, and to about 0.03 electron. A positive imbalance makes Vzz more positive, but uneven p orbitals, which aren't counted, often outweigh it.", "At Sn, O and S, a coarser mesh of k-points may change the gradient by up to a quarter, or by 0.04 × 10²¹ V/m² where it is small."]}, "run_times": {"this_property": ["r²SCAN+rVV10 single point with electric field gradients, 2 runs (8 atoms): 9 s (1,176 k-points) and 15 s (2,592 k-points) on 16 vCPUs (AMD EPYC).", "r²SCAN+rVV10 single point (8 atoms, 588 k-points): 20 s on 4 vCPUs (AMD EPYC).", "Together these used 7.7 vCPU-minutes."]}}